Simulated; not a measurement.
{"material": "amorphous SiO₂/largely crystalline HfO₂ with an oxide layer of 50% Ce and 50% Nb", "family": "dipole layers between amorphous silica and largely crystalline hafnia", "design": {"dopant": "Nb", "codopant": "Ce", "share": 50}, "added_cations_1e14_per_cm2": {"Ce": 3.63, "Nb": 3.63}, "method": "Learned potentials made this structure. NEP89 quenched the two films, and PET-MAD relaxed them, and then, with every mass set to 25 u, melted the middle of the stack at 5000 K, held it at 3200 K for 4.5 ps, cooled it to 1400 K in 9 ps and then to 100 K, and relaxed it. r²SCAN at 500 eV (PAW, Γ point, dipole correction) then relaxed it for up to 12 steps, towards 0.12 eV/Å. Atoms tagged 0 stayed where the potentials put them, and those tagged 2 moved as one body. The undoped stacks' and crystalline oxides' values were calculated beforehand in the DFT code, with the same PAW files. A threshold shift is the vacuum step of a blank, which is the same stack with a layer of HfO₂, less this stack's.", "check_against_measurements": "This method missed its check: for six elements, differences between mean shifts were 0.32 V off, where 0.25 was allowed and predicting no change gives 0.44. That supports a large change's direction, and not its size. The other quantities are unchecked. No measured shift was compared for Ce. No measured shift was compared for Nb.", "limits": "There is no silicon channel, gate metal or fixed charge, and the layer was put at the interface by hand. The potentials have no explicit long-range electrostatics. PET-MAD's energies favour large dipoles more than r²SCAN's do, so it probably exaggerates differences between layers. The slab's free faces can set its gap. The melt's height is fixed by an assumed volume for each oxide, which the added thickness mostly repeats.", "note": "This is one small glass. Its step scatters from glass to glass by 0.6 to 1.2 V, depending on the layer, so only the mean of many is a prediction. A state's shares are as the DFT code divides it among the atoms, and another division would give other shares.", "zero_of_the_shifts": "The blank only adds HfO₂ to HfO₂, which should shift nothing, yet its vacuum step lies 0.26 ± 0.05 V from that of the stack with no layer, for an unknown cause. So the zero of these shifts is unsure by about that much, and those from the blank were mostly more negative than the measured ones.", "threshold_shift_of_all_cells_V": {"mean": -0.477, "standard_error": 0.052, "cells": 123, "mean_from_the_stack_with_no_layer": -0.204}, "r2SCAN": {"vacuum_step_hafnia_less_silica_eV": -1.156, "slab_gap_eV": 1.258, "highest_filled_state_shares": {"O": 0.94, "Si": 0.0, "Hf": 0.05, "Ce": 0.01, "Nb": 0.0}, "lowest_empty_state_shares": {"O": 0.04, "Si": 0.0, "Hf": 0.0, "Ce": 0.96, "Nb": 0.0}, "threshold_shift_V": -0.074, "largest_force_left_eV_per_angstrom": 0.071, "dopants": {"Ce": {"effective_coordination_number": 4.63, "oxygen_bond_angstrom": 2.195, "share_of_its_oxygens_on_Si": 0.4, "share_of_its_oxygens_on_Hf": 0.5}, "Nb": {"effective_coordination_number": 4.79, "oxygen_bond_angstrom": 1.931, "share_of_its_oxygens_on_Si": 0.0, "share_of_its_oxygens_on_Hf": 0.71}}, "Si_O_Si_bridges": 44, "oxygens_on_one_Si": 8, "O_O_bonds": 0}, "structure_from_the_learned_potentials": {"cell_angstrom": [10.5, 10.5, 30.0], "elements": "O Si O O Si Si O O O O O Si O Si O Si O O Si O O O O Si Si O Si O Si O Si O O O Si Si O O Si O O O Si O Si O Si Si Si O O O Si Si O O O Si O O O O O O O Si O O O O O O O O O Hf Hf O O O O O O O O Hf O O O O O O O Hf O O O O O O Hf Hf O O O O Hf O Hf Hf O O O Hf Hf O O O O Hf O O O Hf O Hf O O O Hf Hf Hf O Hf O Hf O Hf Hf Hf Hf O O Hf O O O O Ce O Nb O Ce O O O O O O O Nb O O O O Ce Nb Ce O Nb", "tags": "10000011001001100010110110111100101010111001000100110000111000100000101021221112222212211222121221111221111112211112122111212222222222111122111111111111111111111111111111", "positions_angstrom": [[8.555, 9.621, 9.835], [5.124, 1.172, 6.385], [5.323, 3.706, 8.723], [8.865, 1.651, 6.088], [7.66, 2.62, 6.607], [10.136, 1.412, 7.058], [4.767, 0.429, 12.561], [3.76, 0.866, 10.257], [8.237, 4.099, 6.354], [4.528, 6.225, 8.729], [1.682, 1.17, 17.114], [8.641, 9.618, 8.215], [7.549, 8.554, 5.363], [4.761, 1.479, 11.348], [4.411, 2.941, 11.94], [0.167, 6.698, 8.749], [8.772, 8.165, 7.513], [3.753, 8.69, 9.19], [2.974, 10.098, 9.611], [9.89, 0.076, 7.936], [2.005, 3.735, 12.367], [1.155, 10.182, 14.566], [0.75, 8.021, 7.953], [10.327, 7.262, 11.829], [8.577, 9.684, 11.45], [2.434, 0.303, 8.249], [6.4, 7.614, 11.399], [6.982, 6.181, 11.759], [3.416, 4.178, 11.695], [3.253, 4.395, 10.102], [5.025, 7.752, 8.773], [9.002, 6.321, 5.544], [6.115, 1.73, 10.446], [10.246, 2.674, 8.086], [8.636, 2.23, 12.044], [6.013, 2.256, 8.92], [8.458, 0.611, 12.198], [3.163, 4.462, 7.326], [10.152, 2.785, 9.687], [1.338, 7.298, 12.375], [7.22, 8.923, 11.943], [3.552, 1.296, 6.005], [1.809, 5.321, 7.023], [4.378, 10.322, 15.839], [9.44, 5.14, 6.573], [1.423, 5.681, 8.576], [2.34, 0.419, 6.639], [0.714, 3.174, 11.658], [8.935, 7.883, 5.904], [7.305, 10.165, 7.49], [2.01, 9.633, 10.826], [8.751, 2.387, 10.407], [4.047, 4.688, 8.718], [1.264, 8.144, 6.404], [5.156, 1.198, 8.023], [0.493, 4.634, 6.303], [6.228, 7.876, 9.825], [4.436, 6.682, 13.376], [0.052, 4.177, 10.497], [9.471, 5.82, 8.05], [0.996, 1.225, 6.233], [10.416, 8.448, 5.5], [9.515, 6.193, 12.711], [2.024, 6.709, 6.157], [6.22, 2.295, 5.895], [6.49, 9.203, 6.442], [7.465, 2.416, 8.211], [5.609, 8.139, 7.298], [10.223, 7.064, 10.229], [2.268, 9.375, 6.116], [0.826, 1.948, 10.532], [5.518, 10.246, 5.707], [4.49, 5.028, 24.587], [5.636, 6.793, 19.182], [6.975, 10.277, 22.819], [8.45, 3.277, 24.206], [9.446, 6.718, 20.534], [5.628, 8.615, 20.998], [3.486, 7.796, 14.077], [1.725, 3.274, 22.82], [4.492, 8.526, 24.583], [6.972, 3.278, 22.824], [9.697, 3.286, 22.619], [4.493, 1.527, 24.584], [2.803, 6.959, 18.908], [5.86, 5.028, 23.114], [4.45, 10.279, 22.626], [3.031, 5.044, 20.607], [8.189, 6.648, 18.721], [1.725, 6.774, 22.823], [2.05, 1.522, 24.634], [9.745, 1.529, 24.572], [0.156, 7.117, 18.925], [0.611, 5.024, 23.105], [7.175, 8.484, 17.159], [7.304, 8.528, 24.635], [2.049, 5.022, 24.635], [0.364, 1.51, 20.953], [0.308, 10.268, 19.0], [6.328, 5.154, 17.25], [6.854, 8.426, 19.281], [0.614, 8.523, 23.103], [4.446, 6.779, 22.628], [2.846, 3.218, 18.806], [6.827, 1.22, 17.426], [1.942, 8.899, 17.112], [9.459, 6.883, 17.074], [0.285, 3.161, 18.96], [1.596, 8.583, 19.372], [0.615, 1.523, 23.102], [7.305, 1.526, 24.634], [8.274, 5.041, 20.678], [8.353, 1.571, 20.68], [4.24, 10.237, 20.528], [4.09, 3.333, 20.483], [2.05, 8.525, 24.634], [5.717, 1.278, 20.79], [6.974, 6.777, 22.824], [1.727, 10.275, 22.817], [6.744, 4.988, 19.188], [3.051, 8.545, 20.846], [5.489, 5.906, 14.373], [9.743, 5.03, 24.58], [9.51, 3.335, 20.491], [9.745, 8.526, 24.575], [8.451, 6.775, 24.207], [4.445, 3.282, 22.629], [9.698, 6.778, 22.618], [7.303, 5.027, 24.637], [3.195, 3.273, 24.213], [8.451, 10.276, 24.204], [5.862, 1.526, 23.112], [9.701, 10.278, 22.618], [3.197, 10.273, 24.21], [0.342, 8.565, 21.012], [6.239, 6.753, 16.166], [5.227, 9.688, 18.71], [4.128, 6.762, 20.527], [3.197, 6.773, 24.213], [5.863, 8.528, 23.112], [9.462, 10.282, 20.512], [7.489, 0.116, 15.083], [8.062, 3.277, 18.917], [1.631, 1.566, 19.193], [0.3, 5.073, 20.879], [9.82, 8.834, 12.061], [4.524, 7.695, 16.763], [10.081, 2.712, 12.718], [1.555, 5.054, 18.707], [3.823, 5.509, 12.461], [3.889, 9.327, 17.246], [7.944, 10.287, 19.018], [5.795, 9.739, 14.034], [9.584, 0.852, 16.615], [0.364, 5.531, 16.958], [3.102, 1.527, 20.707], [2.884, 10.246, 18.954], [6.636, 8.085, 14.535], [5.012, 7.778, 12.232], [5.598, 3.189, 19.128], [8.035, 10.324, 16.784], [7.584, 3.186, 12.788], [8.341, 8.456, 20.676], [9.742, 8.844, 16.637], [5.535, 4.99, 20.959], [7.811, 5.262, 13.504], [0.719, 10.309, 16.367], [2.145, 9.139, 12.892], [8.229, 6.175, 15.591], [6.968, 1.747, 19.239]]}, "structure_after_r2SCAN": {"cell_angstrom": [10.5, 10.5, 30.0], "elements": "O Si O O Si Si O O O O O Si O Si O Si O O Si O O O O Si Si O Si O Si O Si O O O Si Si O O Si O O O Si O Si O Si Si Si O O O Si Si O O O Si O O O O O O O Si O O O O O O O O O Hf Hf O O O O O O O O Hf O O O O O O O Hf O O O O O O Hf Hf O O O O Hf O Hf Hf O O O Hf Hf O O O O Hf O O O Hf O Hf O O O Hf Hf Hf O Hf O Hf O Hf Hf Hf Hf O O Hf O O O O Ce O Nb O Ce O O O O O O O Nb O O O O Ce Nb Ce O Nb", "tags": "10000011001001100010110110111100101010111001000100110000111000100000101021221112222212211222121221111221111112211112122111212222222222111122111111111111111111111111111111", "positions_angstrom": [[8.6, 9.583, 9.835], [5.124, 1.172, 6.385], [5.323, 3.706, 8.723], [8.865, 1.651, 6.088], [7.66, 2.62, 6.607], [10.136, 1.412, 7.058], [4.946, 0.268, 12.533], [3.772, 0.778, 10.311], [8.237, 4.099, 6.354], [4.528, 6.225, 8.729], [1.97, 0.848, 17.044], [8.641, 9.618, 8.215], [7.549, 8.554, 5.363], [4.82, 1.371, 11.368], [4.382, 2.807, 11.972], [0.167, 6.698, 8.749], [8.772, 8.165, 7.513], [3.753, 8.69, 9.19], [2.958, 10.077, 9.599], [9.89, 0.076, 7.936], [2.012, 3.716, 12.37], [1.362, 9.923, 14.513], [0.75, 8.021, 7.953], [10.436, 7.234, 11.82], [8.671, 9.602, 11.446], [2.434, 0.303, 8.249], [6.53, 7.484, 11.338], [7.146, 6.053, 11.639], [3.443, 4.082, 11.692], [3.27, 4.345, 10.105], [5.025, 7.752, 8.773], [9.002, 6.321, 5.544], [6.129, 1.701, 10.434], [10.246, 2.674, 8.086], [8.669, 2.128, 12.021], [6.013, 2.256, 8.92], [8.507, 0.517, 12.204], [3.163, 4.462, 7.326], [10.175, 2.75, 9.685], [1.474, 7.235, 12.296], [7.356, 8.769, 11.928], [3.552, 1.296, 6.005], [1.809, 5.321, 7.023], [4.593, 10.117, 15.763], [9.44, 5.14, 6.573], [1.423, 5.681, 8.576], [2.34, 0.419, 6.639], [0.727, 3.162, 11.651], [8.935, 7.883, 5.904], [7.305, 10.165, 7.49], [1.965, 9.586, 10.781], [8.795, 2.27, 10.389], [4.047, 4.688, 8.718], [1.264, 8.144, 6.404], [5.156, 1.198, 8.023], [0.493, 4.634, 6.303], [6.252, 7.855, 9.803], [4.584, 6.526, 13.362], [0.017, 4.151, 10.509], [9.471, 5.82, 8.05], [0.996, 1.225, 6.233], [10.416, 8.448, 5.5], [9.649, 6.163, 12.717], [2.024, 6.709, 6.157], [6.22, 2.295, 5.895], [6.49, 9.203, 6.442], [7.465, 2.416, 8.211], [5.609, 8.139, 7.298], [10.234, 7.046, 10.232], [2.268, 9.375, 6.116], [0.888, 1.954, 10.512], [5.518, 10.246, 5.707], [4.802, 4.686, 24.48], [5.917, 6.466, 19.053], [7.287, 9.934, 22.712], [8.762, 2.935, 24.099], [9.74, 6.38, 20.43], [5.929, 8.276, 20.89], [3.666, 7.68, 14.051], [2.037, 2.932, 22.714], [4.804, 8.184, 24.477], [7.284, 2.936, 22.717], [10.009, 2.943, 22.512], [4.805, 1.184, 24.477], [3.086, 6.622, 18.817], [6.172, 4.686, 23.007], [4.762, 9.937, 22.52], [3.33, 4.706, 20.5], [8.472, 6.315, 18.612], [2.037, 6.431, 22.716], [2.362, 1.18, 24.527], [10.057, 1.187, 24.466], [0.432, 6.801, 18.809], [0.923, 4.682, 22.999], [7.423, 8.163, 17.065], [7.616, 8.186, 24.528], [2.362, 4.679, 24.529], [0.659, 1.156, 20.846], [0.581, 9.924, 18.873], [6.581, 4.835, 17.122], [7.137, 8.096, 19.198], [0.926, 8.181, 22.996], [4.758, 6.437, 22.521], [3.139, 2.874, 18.726], [7.072, 0.874, 17.339], [2.204, 8.599, 17.031], [9.738, 6.557, 16.984], [0.574, 2.822, 18.866], [1.884, 8.238, 19.273], [0.927, 1.181, 22.996], [7.617, 1.184, 24.527], [8.567, 4.707, 20.562], [8.65, 1.228, 20.57], [4.526, 9.899, 20.441], [4.393, 2.996, 20.384], [2.362, 8.183, 24.527], [6.022, 0.944, 20.681], [7.286, 6.434, 22.717], [2.039, 9.932, 22.711], [7.028, 4.643, 19.059], [3.348, 8.211, 20.744], [5.623, 5.694, 14.325], [10.055, 4.687, 24.473], [9.793, 3.001, 20.386], [10.057, 8.183, 24.468], [8.763, 6.433, 24.1], [4.757, 2.94, 22.522], [10.01, 6.436, 22.512], [7.615, 4.684, 24.53], [3.508, 2.931, 24.106], [8.763, 9.933, 24.097], [6.174, 1.184, 23.005], [10.013, 9.935, 22.512], [3.509, 9.931, 24.103], [0.643, 8.229, 20.903], [6.451, 6.491, 16.13], [5.503, 9.375, 18.615], [4.424, 6.423, 20.422], [3.509, 6.431, 24.106], [6.175, 8.185, 23.005], [9.76, 9.938, 20.408], [7.732, -0.232, 15.006], [8.351, 2.936, 18.806], [1.929, 1.248, 19.125], [0.603, 4.742, 20.746], [9.939, 8.798, 12.066], [4.753, 7.464, 16.654], [10.096, 2.658, 12.7], [1.84, 4.717, 18.611], [3.906, 5.4, 12.45], [4.133, 9.093, 17.168], [8.229, 9.947, 18.917], [5.973, 9.484, 14.003], [9.837, 0.551, 16.56], [0.624, 5.201, 16.86], [3.405, 1.191, 20.633], [3.157, 9.928, 18.879], [6.833, 7.788, 14.431], [5.163, 7.606, 12.209], [5.887, 2.854, 19.015], [8.296, 9.991, 16.702], [7.598, 3.082, 12.735], [8.635, 8.116, 20.577], [9.99, 8.533, 16.557], [5.835, 4.664, 20.838], [7.948, 5.144, 13.431], [0.955, 10.013, 16.339], [2.352, 9.036, 12.814], [8.447, 5.911, 15.501], [7.254, 1.406, 19.148]]}, "run_times": ["melt and quench of 2 cells with the learned potential PET-MAD, 64 runs (170 atoms): 2,594 to 6,460 s each on 4 vCPUs (AMD EPYC, Intel Xeon).", "r²SCAN relaxation, 128 runs (170 atoms): 470 to 13,228 s each on 16 vCPUs (AMD EPYC, Intel Xeon).", "HSE06 single point, 4 runs (170 atoms): 803 to 1,091 s each on 16 vCPUs (AMD EPYC)."]}